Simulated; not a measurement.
{"formula": "Pd2Ag3", "space_group": "P2_1/m", "property": "electric field gradients and quadrupole couplings", "method": {"name": "r²SCAN", "program": "our DFT code", "known_error": "In our tests on 74 crystals, 83 quadrupole couplings of various elements lay typically 10% from the measured ones, and within 25% four times in five, though small ones can be far off."}, "notes": ["The gradients are for atoms at rest. Vzz is the tensor's principal value of largest size. A coupling is the size of eQVzz/h, for the isotope's tabulated quadrupole moment Q (Stone, IAEA, INDC(NDS)-0833, 2021). A site's number counts its element's sites in the structure's order."], "caution": "Some of these results are doubtful; see the notes after them.", "structure": {"cell": {"a": 7.009, "b": 2.789, "c": 9.107, "beta": 111.56}, "sites": [["Pd", "2e", 0.1043, 0.25, 0.1406], ["Pd", "2e", 0.31, 0.25, 0.4565], ["Ag", "2e", 0.0709, 0.25, 0.6583], ["Ag", "2e", 0.532, 0.25, 0.2622], ["Ag", "2e", 0.6909, 0.25, 0.0277]], "relaxed_in": "r²SCAN", "starting_structure": "a calculated one from the Alexandria database"}, "values": {"sites": {"Pd1": {"Vzz_1e21_V_per_m2": -0.74, "asymmetry": 0.26, "Vzz_axis": "towards a neighbouring Ag", "isotope": "105Pd", "quadrupole_coupling_size_MHz": 11.8, "highest_NQR_line_MHz": 3.49}, "Pd2": {"Vzz_1e21_V_per_m2": 0.43, "asymmetry": 0.86, "Vzz_axis": "at 18° to its shortest bond (to Pd)", "isotope": "105Pd", "quadrupole_coupling_size_MHz": 6.88, "highest_NQR_line_MHz": 1.86}, "Ag1": {"Vzz_1e21_V_per_m2": -2.23, "asymmetry": 0.98}, "Ag2": {"Vzz_1e21_V_per_m2": -2.0, "asymmetry": 0.21}, "Ag3": {"Vzz_1e21_V_per_m2": -2.75, "asymmetry": 0.31}}}, "ground_state": {"method": "r²SCAN", "program": "our DFT code", "energy_above_hull_meV_per_atom": 72, "magnetic_order": "none"}, "notes_on_the_results": {"notes": ["At Pd1, a coarser mesh of k-points changes the gradient by 11%.", "By Löwdin's projections, Pd1's d orbitals hold 9.48 electrons, and dxy + dx²−y² − (dxz + dyz)/2 − dz² is −0.05, with z along the axis of Vzz; Pd2's d orbitals hold 9.48 electrons, and dxy + dx²−y² − (dxz + dyz)/2 − dz² is +0.02, with z along the axis of Vzz. These counts move charge from anions to cations, so they compare only between sites with like neighbours, and to about 0.03 electron. A positive imbalance makes Vzz more positive, but uneven p orbitals, which aren't counted, often outweigh it.", "The gradient at Pd1 and Pd2 is what is left of large parts that cancel. In our repeats of gradients over 0.3 × 10²¹ V/m² that passed our other checks, our DFT code's and VASP's sizes differed by over a quarter at 3 of 36 sites of Pd and 12 of 55 of Pt.", "At Ag1, Ag2 and Ag3, a coarser mesh of k-points may change the gradient by up to a quarter, or by 0.04 × 10²¹ V/m² where it is small.", "Where the asymmetry is near 1, Vzz's sign and axis say little.", "The remaining notes are on the crystal's structure and ground state.", "Another structure of this formula, one built by analogy with a form of Pd₂Cu₃, in space group P4/mmm, lies 33 meV per atom below the crystal."]}, "run_times": {"this_property": ["Our DFT code, r²SCAN single point with electric field gradients, 2 runs (10 atoms): 34 s (2,400 k-points) and 36 s (1,120 k-points) on 16 vCPUs.", "Our DFT code, r²SCAN single point (10 atoms, 540 k-points): 21 s on 16 vCPUs (Intel Xeon).", "Together these used 24 vCPU-minutes."]}}